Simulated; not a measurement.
{"formula": "Li3V2F8", "space_group": "P2_1/c", "property": "relaxed structure and formation energy", "method": {"name": "r²SCAN+U (U = 1 eV on V)", "program": "dft", "known_error": "On oxides and halides with a U in our tests, it missed measured formation enthalpies by 0.03 eV per atom and volumes by 1% on average. Its competing phases and elements may have used any of our builds. Put on one zero, their energies agreed within 0.13 meV per atom in nine of ten, but about one magnetic run in fifty ended in another state."}, "notes": ["A learned potential took the relaxation's first steps, and DFT finished it. No distortion of lower symmetry was looked for, except any that an order of spins or orbitals brings, so the crystal may be unstable against one.", "The hull is built from a list of measured and predicted phases of these elements, in the same method. Most of those were relaxed by a learned potential and then loosely by DFT, which in a few left the potential's cell as it was.", "The energies of the metals with a U, and of O₂, F₂ and Cl₂, each have a shift that is fitted to measured formation enthalpies.", "In our tests on fluorides of Cr and Co, the method favoured the metal's higher valence by about 0.2 eV per metal atom, which bears on the energy above the hull.", "The states at the Fermi level are averaged over about 0.1 eV.", "A label such as Li1 counts that element's sites, in the structure's order.", "The formation energy is relative to bcc Li, V's fitted energy and F₂'s fitted energy.", "r²SCAN+U can choose the wrong magnetic order, or give one to a crystal that really has none."], "caution": "Some of these results are doubtful; see the notes after them.", "structure": {"cell": {"a": 5.614, "b": 5.021, "c": 9.929, "beta": 96.71}, "sites": [["Li", "2a", 0, 0, 0], ["Li", "4e", 0.4624, 0.032, 0.1378], ["V", "4e", 0.1335, 0.0147, 0.3709], ["F", "4e", 0.0622, 0.1879, 0.1873], ["F", "4e", 0.1567, 0.6735, 0.0533], ["F", "4e", 0.2994, 0.1561, 0.9486], ["F", "4e", 0.4143, 0.6401, 0.8025]], "relaxed_in": "r²SCAN+U (U = 1 eV on V)", "before_relaxation": {"source": "a calculated one from the Alexandria database", "space_group": "P2_1/c", "cell": {"a": 5.777, "b": 5.254, "c": 9.796, "beta": 95.97}, "sites": [["Li", "2a", 0, 0, 0], ["Li", "4e", 0.4762, 0.0497, 0.1381], ["V", "4e", 0.1285, 0.0194, 0.3753], ["F", "4e", 0.0576, 0.1918, 0.1898], ["F", "4e", 0.165, 0.6796, 0.057], ["F", "4e", 0.2966, 0.1536, 0.9529], ["F", "4e", 0.4087, 0.6226, 0.8039]]}}, "values": {"formation_energy_eV_per_atom": -3.127, "energy_above_hull_meV_per_atom": 41, "band_gap_eV": 0.0, "states_at_fermi_level_per_eV_per_atom": 0.32, "unenhanced_sommerfeld_coefficient_mJ_per_K2_per_mol_of_atoms": 0.75, "density_g_per_cm3": 3.28, "volume_Å3_per_atom": 10.69, "magnetic_order": "ferromagnetic", "kind_of_order_is_decided_in_this_method": false, "net_moment_μB_per_formula_unit": 5.0, "dimensions_of_bonding": 3, "is_polar": false, "nearest_neighbours_Å": {"Li–F": 1.86, "V–F": 1.95}, "neighbours": {"Li1": "6 F (2 at 1.91, 2 at 1.97 and 2 at 2.08 Å) [LiF₆ octahedron, angles 83 to 97°]", "Li2": "6 F (4 at 1.86 to 2.09 and 2 at 2.48 to 2.56 Å) [LiF₆ octahedron, uneven bonds, angles 72 to 110°]", "V": "6 F at 1.95 to 2.04 Å [VF₆ octahedron, angles 80 to 99°]", "F1": "2 V at 2.02 Å and 2 Li at 2.08 and 2.48 Å", "F2": "2 Li at 1.91 and 2.56 Å and 2 V at 2.03 and 2.04 Å", "F3": "3 Li (1 at 1.92, 1 at 1.97 and 1 at 2.09 Å) and 1 V at 2.01 Å", "F4": "2 Li at 1.86 and 1.90 Å and 1 V at 1.95 Å"}, "shortest_distances_of_other_pairs_Å": {"Li–Li": 2.79, "Li–V": 2.89, "V–V": 3.12}, "lowest_mixture_of_other_formulas": [{"formula": "LiV2F6", "space_group": "P4_2/mnm", "share_of_atoms": 0.692, "formation_energy_eV_per_atom": -3.162, "structure_is_from": "the Materials Project"}, {"formula": "LiF", "space_group": "Fm-3m", "share_of_atoms": 0.308, "formation_energy_eV_per_atom": -3.182, "structure_is_from": "the Materials Project"}], "energy_above_that_mixture_meV_per_atom": 41}, "notes_on_the_results": {"notes": ["Through its 6 F, Li1 shares faces with 2 Li, edges with 4 V, and corners with 2 Li (Li–F–Li 125°) and 2 V. Through its 6 F, Li2 shares a face with 1 Li, edges with 1 Li and 1 V, and corners with 3 Li (Li–F–Li 125 to 126°) and 6 V. Through its 6 F, V shares edges with 3 Li and 1 V, and corners with 7 Li and 2 V (V–F–V 131°).", "No other structure of this formula was found to lie lower.", "The magnetic order is undecided, since the lowest states are too close to rank with confidence.", "Occupations of the d shells' natural orbitals, out of 1 for each spin, with U = 1 eV on V: V, majority 1.00, 0.99, 0.56, 0.16, 0.15 and minority 0.14, 0.13, 0.06, 0.05 × 2.", "The electrons with a U may settle in several states, and this is the lowest that a search found in this cell.", "Any gap is under 0.05 eV. Its Fermi level lies about 0.2 eV above a gap of about 0.6 eV, with 2 electrons between them for every 26 atoms, and about 0.2 eV below a gap of about 2.7 eV, with 2 holes between them for every 26 atoms.", "The crystal comes out as a metal with its U, which suits insulators: a U favours moments, and an order of charges or orbitals that would open a gap can be missed."]}, "run_times": {"relaxation_and_ground_state": ["The learned potential PET-OMat, first guess at the structure, which DFT may not use (26 atoms): 17 s on 4 vCPUs (AMD EPYC).", "r²SCAN+U single point, 25 runs (spin-polarised): from 11 s (26 atoms, 60 k-points, light settings) to 3.7 min (52 atoms, 192 k-points) on 16 vCPUs (Intel Xeon), summing to 24 min.", "r²SCAN+U single point, 3 runs (26 atoms, light settings): from 15 s to 17 s (both of those: 18 k-points, spin-polarised) on 4 vCPUs (Intel Xeon), summing to 49 s.", "r²SCAN+U search for the lowest filling of the orbitals, 2 runs (26 atoms, 8 k-points, spin-polarised, light settings): 21 s to 1.7 min each on 4 vCPUs (Intel Xeon).", "r²SCAN+U relaxation, 5 runs (spin-polarised): from 2.1 min (26 atoms, 144 k-points, 7 steps) to 4.9 min (52 atoms, 75 k-points, 16 steps) on 16 vCPUs (Intel Xeon), summing to 14 min.", "r²SCAN+U single point with band energies, 2 runs (26 atoms, 384 k-points, spin-polarised): 50 s (bands at 36 k-points) and 76 s (bands at 255 k-points) on 16 vCPUs (Intel Xeon).", "Together these used 11 vCPU-hours."]}}